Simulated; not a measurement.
{"material": "amorphous MgSiO₃ on monolayer WSe₂", "family": "amorphous insulators on monolayer channels", "design": {"channel": "WSe2", "host": "Mg", "guest": "Si", "share": 0.5, "nitrogen": 0}, "what": "one cell of amorphous MgSiO₃", "formula": "Mg24O72Si24", "method": "Quenched from the melt with the learned potential PET-MAD, which also gave the vibrations, and relaxed with its cell in r²SCAN (our DFT code). The gap with vibrations is from one snapshot, so its difference from the gap at rest is noisy. A gap is at Γ. It passes over one filled level for every 20 anions, and up to as many empty ones that are spread over fewer than ten atoms. The optical permittivity is from r²SCAN in VASP.", "check_against_measurements": {"summary": "This method failed its check, against 20 barriers for holes by photoemission on MoS₂ and WS₂ of one or more layers. A change of insulator was 1.31 eV off (root mean square), where 0.5 was allowed and predicting no change gives 1.28. The values were 1.0 eV off, and the worst, one each of TiO₂ and ZnO, 2.5 eV. Three changes of channel on silica were 0.95 eV off, against 0.57. Six conduction edges by internal photoemission were from 0.4 eV too low to 1.4 eV too high. These figures are from before hydrogen was tethered to the anions in the melt. The channel's gap, which the barrier for electrons subtracts, is unchecked, as are the density, the permittivity and the bonds.", "properties": {}}, "caveats": ["By our own rule, a cell is partly crystallised if its cations' strongest Bragg peak is over half a perfect crystal's. Glassy ones have 0.15 to 0.4 of it, and some lie between.", "The hybrid's gaps of these glasses can miss those of real films by about 2 eV either way. Silica's is 9.9 eV against a measured 8.9 (Afanas'ev and Stesmans, 2000)."], "quench_ps": 13.8, "partly_crystallised": false, "density_g_cm3": 2.564, "optical_permittivity_zz": 2.396, "gap_ev": {"r2scan": 4.551, "hse06": 5.648, "dielectric_dependent_pbe0": 8.056, "dielectric_dependent_pbe0_with_vibrations": 7.664}, "cations": {"Mg": {"anions_around": 4.625, "median_bond_angstrom": 2.024}, "Si": {"anions_around": 4.042, "median_bond_angstrom": 1.628}}, "largest_force_left_ev_angstrom": 0.045, "structure_from_learned_potential": {"lattice_angstrom": [[11.619, 0.0, 0.0], [0.0, 11.619, 0.0], [0.0, 0.0, 11.619]], "sites_fractional": [["Mg", 0.6463, 0.0847, 0.8714], ["O", 0.3751, 0.8397, 0.9712], ["Mg", 0.0123, 0.4482, 0.9394], ["O", 0.1718, 0.1891, 0.3725], ["O", 0.2415, 0.6083, 0.6079], ["O", 0.3091, 0.9619, 0.3489], ["O", 0.611, 0.5417, 0.506], ["Mg", 0.5979, 0.71, 0.4468], ["O", 0.496, 0.1633, 0.7949], ["Mg", 0.7875, 0.9257, 0.0831], ["O", 0.5471, 0.1314, 0.5785], ["Si", 0.8695, 0.1391, 0.4915], ["O", 0.3124, 0.4276, 0.0031], ["O", 0.9334, 0.7084, 0.2765], ["Si", 0.2409, 0.3052, 0.0268], ["O", 0.4891, 0.0362, 0.9621], ["O", 0.7349, 0.8046, 0.203], ["O", 0.631, 0.6592, 0.0568], ["O", 0.8966, 0.6085, 0.7341], ["O", 0.2717, 0.7976, 0.5098], ["O", 0.8819, 0.2362, 0.5909], ["O", 0.8372, 0.4468, 0.9068], ["O", 0.4433, 0.5584, 0.7976], ["O", 0.7507, 0.3157, 0.1464], ["O", 0.4447, 0.4157, 0.1882], ["Mg", 0.0173, 0.7058, 0.1294], ["Si", 0.6678, 0.4339, 0.4426], ["O", 0.5817, 0.3694, 0.3531], ["Mg", 0.0197, 0.9251, 0.2631], ["Mg", 0.6996, 0.3887, 0.9928], ["Si", 0.6986, 0.8721, 0.8154], ["Si", 0.0894, 0.6959, 0.9162], ["Si", 0.6814, 0.1975, 0.115], ["O", 0.1152, 0.3907, 0.075], ["O", 0.562, 0.8712, 0.107], ["O", 0.0568, 0.418, 0.7736], ["Si", 0.2444, 0.2631, 0.2876], ["Si", 0.2765, 0.9204, 0.2146], ["O", 0.0393, 0.5622, 0.4851], ["O", 0.981, 0.4414, 0.2533], ["O", 0.5419, 0.7085, 0.2775], ["Mg", 0.8527, 0.3355, 0.2778], ["Mg", 0.1353, 0.1569, 0.5351], ["O", 0.7386, 0.0767, 0.1522], ["Si", 0.4293, 0.4783, 0.0641], ["O", 0.5084, 0.3534, 0.6851], ["O", 0.7909, 0.4547, 0.383], ["O", 0.1571, 0.2435, 0.9321], ["Si", 0.6152, 0.0269, 0.5094], ["O", 0.945, 0.8888, 0.1166], ["Mg", 0.5259, 0.8393, 0.6758], ["O", 0.7591, 0.0507, 0.5177], ["O", 0.5556, 0.2073, 0.1896], ["O", 0.6639, 0.2143, 0.9784], ["Mg", 0.2833, 0.5597, 0.7654], ["Mg", 0.1922, 0.4819, 0.4618], ["Si", 0.8214, 0.7831, 0.3131], ["Si", 0.4515, 0.924, 0.0416], ["Mg", 0.5656, 0.6278, 0.8997], ["Mg", 0.1054, 0.7138, 0.5207], ["O", 0.2253, 0.0183, 0.5552], ["O", 0.1386, 0.197, 0.7213], ["Si", 0.3384, 0.6731, 0.5283], ["Mg", 0.9492, 0.9102, 0.5004], ["Mg", 0.9201, 0.5631, 0.3647], ["O", 0.2785, 0.3859, 0.7586], ["O", 0.203, 0.4016, 0.2958], ["O", 0.1363, 0.3578, 0.5741], ["O", 0.8652, 0.9157, 0.3475], ["O", 0.8454, 0.1864, 0.3632], ["O", 0.6014, 0.7718, 0.8136], ["O", 0.3842, 0.9923, 0.1518], ["O", 0.8159, 0.8228, 0.7554], ["O", 0.5931, 0.052, 0.3726], ["O", 0.1555, 0.972, 0.1754], ["O", 0.3302, 0.5974, 0.4111], ["O", 0.8322, 0.4205, 0.6813], ["O", 0.2504, 0.2364, 0.1504], ["Si", 0.805, 0.5127, 0.7886], ["Si", 0.9263, 0.748, 0.7249], ["O", 0.2879, 0.0727, 0.8438], ["Si", 0.5549, 0.2248, 0.6824], ["Si", 0.4038, 0.1273, 0.8947], ["Si", 0.1076, 0.4626, 0.1983], ["O", 0.1391, 0.5949, 0.1879], ["O", 0.2086, 0.6344, 0.8875], ["Si", 0.226, 0.9237, 0.4604], ["Si", 0.4973, 0.3135, 0.2626], ["O", 0.6852, 0.3286, 0.5359], ["O", 0.1265, 0.7859, 0.0167], ["O", 0.9863, 0.0698, 0.5079], ["O", 0.3998, 0.6086, 0.0933], ["O", 0.4648, 0.6979, 0.5809], ["O", 0.0342, 0.7673, 0.8094], ["O", 0.3725, 0.2407, 0.9653], ["O", 0.5793, 0.8946, 0.5281], ["O", 0.7627, 0.7201, 0.4183], ["Mg", 0.752, 0.0483, 0.3146], ["Mg", 0.072, 0.9439, 0.0228], ["O", 0.0677, 0.0382, 0.8887], ["O", 0.0994, 0.8753, 0.4127], ["Si", 0.1576, 0.3403, 0.7134], ["O", 0.5371, 0.4466, 0.9805], ["Mg", 0.2843, 0.7161, 0.0336], ["O", 0.2939, 0.7861, 0.2015], ["Mg", 0.5448, 0.5287, 0.6659], ["Mg", 0.4501, 0.075, 0.2917], ["Si", 0.772, 0.303, 0.6392], ["Mg", 0.3786, 0.6526, 0.2573], ["O", 0.6941, 0.2277, 0.7277], ["O", 0.6342, 0.9713, 0.7401], ["O", 0.9972, 0.6124, 0.9788], ["O", 0.6736, 0.5457, 0.7844], ["O", 0.732, 0.9421, 0.9307], ["Mg", 0.9928, 0.4755, 0.6242], ["Si", 0.1573, 0.1294, 0.8473], ["O", 0.387, 0.2448, 0.3224], ["Si", 0.6087, 0.746, 0.159], ["Mg", 0.4276, 0.3902, 0.8413], ["O", 0.9723, 0.7802, 0.5984]]}, "structure_after_r2scan": {"lattice_angstrom": [[11.67, -0.119, 0.066], [-0.119, 11.52, 0.06], [0.066, 0.06, 11.608]], "sites_fractional": [["Mg", 0.6472, 0.0872, 0.8686], ["O", 0.3725, 0.8332, 0.9743], ["Mg", 0.0119, 0.4479, 0.9375], ["O", 0.1669, 0.1888, 0.3713], ["O", 0.2374, 0.6129, 0.6134], ["O", 0.3094, 0.9663, 0.347], ["O", 0.6098, 0.5436, 0.5055], ["Mg", 0.5949, 0.7151, 0.4494], ["O", 0.4942, 0.1595, 0.7923], ["Mg", 0.7914, 0.929, 0.0809], ["O", 0.546, 0.132, 0.5765], ["Si", 0.8692, 0.139, 0.491], ["O", 0.315, 0.4267, 0.0028], ["O", 0.9277, 0.7068, 0.2782], ["Si", 0.2415, 0.303, 0.0256], ["O", 0.4876, 0.0324, 0.9589], ["O", 0.7344, 0.8087, 0.2048], ["O", 0.6368, 0.6575, 0.06], ["O", 0.8987, 0.6101, 0.7369], ["O", 0.2731, 0.7995, 0.5058], ["O", 0.8811, 0.2391, 0.5877], ["O", 0.8373, 0.4445, 0.9057], ["O", 0.4444, 0.56, 0.7996], ["O", 0.7483, 0.3175, 0.1464], ["O", 0.4456, 0.4144, 0.1887], ["Mg", 0.0114, 0.7066, 0.1297], ["Si", 0.6665, 0.4368, 0.4415], ["O", 0.5793, 0.3692, 0.3549], ["Mg", 0.0217, 0.9319, 0.2621], ["Mg", 0.6985, 0.3912, 0.9934], ["Si", 0.7031, 0.8746, 0.8144], ["Si", 0.0876, 0.6953, 0.9174], ["Si", 0.6794, 0.1978, 0.1149], ["O", 0.117, 0.389, 0.0724], ["O", 0.5618, 0.8683, 0.1045], ["O", 0.058, 0.4155, 0.7727], ["Si", 0.2438, 0.2619, 0.2861], ["Si", 0.2772, 0.92, 0.2146], ["O", 0.042, 0.5603, 0.4824], ["O", 0.9836, 0.4373, 0.2524], ["O", 0.542, 0.7085, 0.2791], ["Mg", 0.8498, 0.3358, 0.2764], ["Mg", 0.1342, 0.1576, 0.5356], ["O", 0.7379, 0.0777, 0.1516], ["Si", 0.4302, 0.4786, 0.0652], ["O", 0.508, 0.3538, 0.6848], ["O", 0.7884, 0.4588, 0.3782], ["O", 0.1581, 0.24, 0.9323], ["Si", 0.6138, 0.0271, 0.5095], ["O", 0.9464, 0.8897, 0.1175], ["Mg", 0.5278, 0.8372, 0.6803], ["O", 0.7567, 0.0511, 0.5177], ["O", 0.5541, 0.2057, 0.1915], ["O", 0.6605, 0.215, 0.9787], ["Mg", 0.2846, 0.5619, 0.7687], ["Mg", 0.1927, 0.4799, 0.4582], ["Si", 0.8197, 0.7858, 0.3148], ["Si", 0.4513, 0.9193, 0.041], ["Mg", 0.5688, 0.6261, 0.9024], ["Mg", 0.1066, 0.7141, 0.5188], ["O", 0.225, 0.0204, 0.5547], ["O", 0.1402, 0.1955, 0.721], ["Si", 0.3361, 0.6748, 0.5314], ["Mg", 0.9487, 0.9084, 0.4994], ["Mg", 0.9259, 0.5588, 0.3623], ["O", 0.2793, 0.3868, 0.7579], ["O", 0.2052, 0.4022, 0.2909], ["O", 0.1387, 0.3569, 0.5733], ["O", 0.8688, 0.9191, 0.3455], ["O", 0.8476, 0.1863, 0.3619], ["O", 0.6068, 0.7712, 0.8159], ["O", 0.387, 0.9898, 0.1502], ["O", 0.8208, 0.8267, 0.7551], ["O", 0.5936, 0.051, 0.3721], ["O", 0.1592, 0.9722, 0.1726], ["O", 0.3286, 0.5965, 0.4154], ["O", 0.833, 0.4221, 0.6802], ["O", 0.25, 0.2338, 0.1496], ["Si", 0.8054, 0.5122, 0.7884], ["Si", 0.9297, 0.7505, 0.7267], ["O", 0.2853, 0.069, 0.8455], ["Si", 0.5539, 0.225, 0.6805], ["Si", 0.4025, 0.124, 0.8939], ["Si", 0.1092, 0.4611, 0.1949], ["O", 0.1377, 0.5961, 0.1831], ["O", 0.2031, 0.6286, 0.891], ["Si", 0.2264, 0.9264, 0.4594], ["Si", 0.4964, 0.3124, 0.2639], ["O", 0.6857, 0.331, 0.5351], ["O", 0.126, 0.7849, 0.0177], ["O", 0.984, 0.0697, 0.5099], ["O", 0.4003, 0.6087, 0.0963], ["O", 0.4619, 0.6977, 0.5839], ["O", 0.036, 0.7703, 0.8116], ["O", 0.3725, 0.2388, 0.9633], ["O", 0.5755, 0.8937, 0.5296], ["O", 0.7583, 0.7324, 0.4252], ["Mg", 0.7524, 0.0474, 0.3142], ["Mg", 0.0748, 0.9428, 0.0219], ["O", 0.0631, 0.0361, 0.8871], ["O", 0.1006, 0.8773, 0.4111], ["Si", 0.1593, 0.3399, 0.7128], ["O", 0.5377, 0.4493, 0.981], ["Mg", 0.2777, 0.7091, 0.0415], ["O", 0.2919, 0.7843, 0.2072], ["Mg", 0.5453, 0.5301, 0.6669], ["Mg", 0.4525, 0.0727, 0.2903], ["Si", 0.7718, 0.3042, 0.637], ["Mg", 0.3804, 0.6528, 0.2607], ["O", 0.692, 0.2281, 0.7266], ["O", 0.6384, 0.9721, 0.738], ["O", 0.9915, 0.6124, 0.98], ["O", 0.6746, 0.5436, 0.785], ["O", 0.7348, 0.9461, 0.929], ["Mg", 0.996, 0.4735, 0.6237], ["Si", 0.1566, 0.1269, 0.8467], ["O", 0.3842, 0.2427, 0.3229], ["Si", 0.6107, 0.7457, 0.1601], ["Mg", 0.427, 0.3898, 0.8418], ["O", 0.9766, 0.7797, 0.599]]}, "run_times": ["r²SCAN and HSE06 on the channel in our DFT code, 2 runs (3 to 12 atoms): 24 to 45 s each on 16 vCPUs (AMD EPYC, Intel Xeon).", "melt, quench and vibrations of the glass with PET-MAD, 6 runs (120 atoms): 3,242 to 4,259 s each on 4 vCPUs (AMD EPYC).", "r²SCAN relaxation of the glass in our DFT code, 6 runs (120 atoms): 161 to 710 s each on 16 vCPUs (Intel Xeon).", "levels of the glass in our DFT code, once with HSE06 and twice with dielectric-dependent PBE0, 6 runs (120 atoms): 285 to 844 s each on 16 vCPUs (AMD EPYC, Intel Xeon).", "melt and quench of the film with PET-MAD, 16 runs (157 atoms): 1,236 to 3,500 s each on 4 vCPUs (AMD EPYC, Intel Xeon).", "relaxation of the sheet on the film with PET-MAD and D3, 16 runs (193 atoms): 312 to 792 s each on 4 vCPUs (AMD EPYC, Intel Xeon).", "r²SCAN+rVV10 relaxation of the stack in our DFT code, 16 runs (193 atoms): 72 to 167 s each on 16 vCPUs (AMD EPYC, Intel Xeon)."]}